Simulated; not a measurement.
{"formula": "C17H21BrO", "space_group": "P2_1", "property": "band gap", "method": {"name": "HSE06, without phonons or spin–orbit coupling, but for the values that name the coupling", "program": "dft", "known_error": "In our tests on crystals of molecules or rare-gas atoms, HSE06's gap was 2 to 4.6 eV narrower than our G₀W₀'s and 3.8 narrower than one measured band gap, though 0.3 above one edge of absorption."}, "notes": ["Coordinates of k are in the reciprocal axes of the conventional cell."], "structure": {"cell": {"a": 4.548, "b": 9.705, "c": 16.263, "beta": 91.14}, "sites": [["C", "2a", 0.0061, 0, 0.3349], ["C", "2a", 0.0312, 0.7634, 0.1461], ["C", "2a", 0.0444, 0.8714, 0.2854], ["C", "2a", 0.0521, 0.3536, 0.9955], ["C", "2a", 0.0874, 0.3784, 0.8], ["C", "2a", 0.0803, 0.5053, 0.3078], ["C", "2a", 0.1216, 0.2555, 0.9364], ["C", "2a", 0.1202, 0.3622, 0.4357], ["C", "2a", 0.185, 0.7572, 0.3109], ["C", "2a", 0.1888, 0.6284, 0.259], ["C", "2a", 0.186, 0.3534, 0.073], ["C", "2a", 0.2409, 0.6159, 0.4401], ["C", "2a", 0.2466, 0.4839, 0.3891], ["C", "2a", 0.3312, 0.1555, 0.9557], ["C", "2a", 0.3499, 0.7399, 0.3911], ["C", "2a", 0.3912, 0.2513, 0.0907], ["C", "2a", 0.4671, 0.1527, 0.0332], ["H", "2a", 0.0347, 0.4785, 0.8274], ["H", "2a", 0.0145, 0.6348, 0.4595], ["H", "2a", 0.1137, 0.8785, 0.5529], ["H", "2a", 0.1134, 0.931, 0.0186], ["H", "2a", 0.0932, 0.4129, 0.2696], ["H", "2a", 0.1104, 0.0874, 0.3043], ["H", "2a", 0.1526, 0.0231, 0.6801], ["H", "2a", 0.094, 0.9929, 0.3975], ["H", "2a", 0.1275, 0.4304, 0.1181], ["H", "2a", 0.2285, 0.5253, 0.6617], ["H", "2a", 0.14, 0.2666, 0.4007], ["H", "2a", 0.2313, 0.3479, 0.4952], ["H", "2a", 0.2663, 0.7833, 0.1361], ["H", "2a", 0.3286, 0.3732, 0.7983], ["H", "2a", 0.3399, 0.8335, 0.428], ["H", "2a", 0.3746, 0.6033, 0.4965], ["H", "2a", 0.387, 0.078, 0.9105], ["H", "2a", 0.417, 0.6089, 0.2395], ["H", "2a", 0.3703, 0.5745, 0.9519], ["H", "2a", 0.4766, 0.4606, 0.3754], ["H", "2a", 0.4167, 0.2238, 0.6226], ["O", "2a", 0.0024, 0.6356, 0.1876], ["Br", "2a", 0.4262, 0.7466, 0.8028]], "relaxed_in": "r²SCAN+rVV10", "starting_structure": "a measured one from the Crystallography Open Database"}, "values": {"band_gap_eV": 4.55, "gap_type": "indirect", "valence_top_at": "zone-boundary point k = (0.5, 0, −0.5)", "conduction_bottom_at": "Γ", "least_direct_gap_eV": 4.86, "least_direct_gap_at": "zone-boundary point k = (0.5, 0, −0.5)", "band_gap_with_spin_orbit_eV": 4.55}, "ground_state": {"method": "r²SCAN+rVV10", "program": "dft", "energy_above_hull_meV_per_atom": 135, "band_gap_eV": 3.68, "magnetic_order": "none"}, "notes_on_the_results": {"notes": ["Spin–orbit coupling doesn't change the gap in r²SCAN on this structure, and so is taken not to change HSE06's.", "The remaining notes are on the crystal's structure and ground state.", "Its volume ends 8% smaller than in the measured structure from which it began. The calculation leaves out thermal and zero-point expansion."]}, "run_times": {"this_property": ["HSE06 single point with band energies (80 atoms, 8 k-points, bands at 4 k-points): 31 s on 32 vCPUs (AMD EPYC).", "r²SCAN single point, 2 runs (80 atoms): 12 s (16 k-points) and 31 s (60 k-points) on 16 vCPUs (Intel Xeon).", "r²SCAN single point with band energies, 2 runs (80 atoms, 16 k-points): 24 s (bands at 26 k-points) and 57 s (bands at 55 k-points) on 16 vCPUs (Intel Xeon).", "r²SCAN+SOC single point with band energies (80 atoms, 16 k-points, with a search for the band edges over many further k-points): 5.1 min on 16 vCPUs (Intel Xeon).", "Together these used 2.2 vCPU-hours.", "Of these, the runs added for a study of the band edges with spin–orbit coupling (methods run: r²SCAN, r²SCAN+SOC) used 1.9 vCPU-hours.", "A calculation may also rest on runs that weren't added for it."]}}